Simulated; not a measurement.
{"formula": "NaU(SO4)2·H2O", "space_group": "P3_221", "property": "phonon spectrum", "method": {"name": "harmonic phonons by finite displacements in r²SCAN+U", "program": "Our DFT code for the forces and phonopy 4.13 for the interpolation, with our own scripts for the force constants and sums", "known_error": "In our tests of r²SCAN, 11 of 136 crystals with a measured structure had an imaginary mode, and in 7 crystals whose lowest mode was at 20i to 73i cm⁻¹, VASP's lay within 9 cm⁻¹ of it."}, "notes": ["The force constants are from frozen waves at 4 distinct wavevectors, on a superlattice that is at least 14 Å across.", "The LO–TO splitting is from Born charges and ε∞ found by perturbation theory in our DFT code with PBEsol+U, on the crystal as relaxed in PBEsol+U, with a U of 4 eV on uranium, so the longitudinal modes and the highest frequency are less sure than the rest.", "The optical frequencies at Γ are without the shift of the longitudinal modes.", "The zone's boundary is listed only where a wave doubles the cell.", "The dispersion's lines are in the reciprocal axes of the conventional cell, and run from Γ up to the wave that doubles the primitive cell. A point with * is interpolated, which is least sure for the lowest branches, and can make a real mode imaginary. At ζ = 0 the longitudinal modes have their shift for that direction. Only the lowest and the highest modes are listed, and … stands for the rest.", "A negative frequency is an imaginary one.", "The vibrations are calculated without spin–orbit coupling, which can shift them with such heavy atoms.", "The remaining notes are on the crystal's structure and ground state.", "The ground state's moments on uranium are the spins alone, without the orbital moments that spin–orbit coupling brings. The real moments on uranium, and their order, may be quite different, or they may vanish.", "In our tests on UO₂, CeO₂ and CeF₃, the gap in r²SCAN+U was about 1 to 3 eV too narrow (against the measured gaps in Chen and Kaltsoyannis, J. Phys. Chem. C 126, 11426, 2022; Lukens et al., Chemical Science, 2023; and Itoh et al., Journal of Luminescence, 2009).", "With spin–orbit coupling a gap in r²SCAN+U is usually too narrow, so it needn't be nearer the real one than the gap without.", "r²SCAN+U can choose the wrong magnetic order, or give one to a crystal that really has none."], "caution": "Some of these results are doubtful; see the notes after them.", "structure": {"cell": {"a": 7.071, "c": 12.878}, "sites": [["Na", "3a", 0.4736, 0, "2/3"], ["U", "3b", 0.4342, 0, "1/6"], ["H", "6c", 0.0463, 0.1001, 0.1304], ["S", "6c", 0.0109, 0.4525, 0.5865], ["O", "3b", 0.0786, 0, "1/6"], ["O", "6c", 0.1204, 0.6166, 0.155], ["O", "6c", 0.1313, 0.3905, 0.0146], ["O", "6c", 0.1309, 0.6376, 0.6592], ["O", "6c", 0.1622, 0.4079, 0.5263]], "relaxed_in": "r²SCAN+U (U = 1 eV on uranium)", "starting_structure": "a measured one from the Crystallography Open Database"}, "values": {"has_imaginary_modes": true, "most_imaginary_frequency_cm-1": -155, "most_imaginary_at": "Γ", "highest_frequency_cm-1": 3782, "optical_frequencies_at_gamma_cm-1": [-155, -132, -132, 41, 42, 42, 53, 60, 60, 74, 93, 95, 95, 102, 102, 103, 108, 108, 112, 112, 119, 119, 124, 124, 129, 129, 139, 140, 140, 140, 143, 144, 153, 153, 157, 157, 162, 165, 167, 167, 175, 175, 183, 187, 188, 188, 191, 198, 198, 205, 206, 206, 210, 210, 213, 213, 214, 302, 302, 307, 332, 347, 347, 385, 385, 412, 418, 418, 421, 431, 431, 434, 441, 466, 466, 475, 482, 483, 483, 497, 497, 582, 583, 583, 594, 594, 595, 602, 602, 602, 608, 611, 611, 637, 646, 646, 656, 659, 659, 993, 993, 994, 995, 995, 998, 1086, 1088, 1088, 1094, 1094, 1097, 1106, 1109, 1117, 1117, 1119, 1119, 1125, 1139, 1142, 1142, 1204, 1204, 1603, 1603, 1608, 3708, 3710, 3710, 3776, 3778, 3778], "highest_longitudinal_frequency_at_gamma_cm-1": 3782, "frequencies_at_zone_boundary_cm-1": {"M": [-152, -132, -130, 36, 38, 48, 57, 62, 66, 69, 71, 82, 86, 88, 91, 97, 99, 101, 103, 109, 114, 116, 116, 122, 126, 131, 133, 135, 139, 140, 141, 142, 144, 145, 150, 150, 157, 157, 159, 163, 167, 170, 170, 176, 177, 178, 182, 185, 190, 190, 194, 196, 200, 202, 206, 208, 209, 210, 216, 217, 301, 301, 308, 339, 349, 351, 385, 385, 404, 419, 422, 424, 426, 427, 432, 445, 471, 474, 478, 480, 481, 488, 490, 496, 583, 589, 592, 594, 594, 599, 599, 603, 604, 605, 608, 613, 641, 645, 647, 653, 655, 657, 993, 994, 994, 994, 995, 996, 1080, 1087, 1089, 1094, 1095, 1104, 1109, 1111, 1117, 1120, 1130, 1131, 1134, 1136, 1149, 1170, 1203, 1216, 1604, 1605, 1610, 3710, 3712, 3715, 3778, 3778, 3780], "L": [-146, -144, -126, 37, 40, 51, 58, 62, 67, 69, 74, 76, 87, 88, 91, 100, 100, 101, 110, 112, 114, 118, 118, 123, 126, 130, 132, 133, 133, 136, 140, 140, 142, 147, 148, 153, 154, 158, 160, 161, 165, 167, 172, 175, 175, 179, 179, 184, 190, 194, 195, 196, 202, 202, 204, 209, 209, 216, 217, 220, 299, 305, 305, 342, 343, 355, 376, 397, 398, 422, 422, 423, 424, 427, 428, 460, 460, 473, 473, 475, 488, 488, 492, 493, 583, 588, 592, 593, 595, 598, 599, 603, 603, 605, 609, 612, 644, 647, 648, 652, 653, 655, 993, 994, 994, 994, 995, 995, 1080, 1087, 1090, 1093, 1095, 1105, 1111, 1113, 1118, 1120, 1123, 1124, 1133, 1136, 1153, 1180, 1199, 1215, 1603, 1608, 1609, 3710, 3710, 3716, 3777, 3778, 3779], "A": [-145, -145, -122, 26, 29, 29, 31, 43, 43, 55, 55, 60, 83, 83, 85, 97, 97, 107, 109, 109, 113, 115, 115, 120, 120, 120, 126, 130, 131, 131, 133, 138, 138, 146, 146, 154, 155, 155, 163, 163, 167, 168, 172, 172, 180, 187, 189, 189, 194, 194, 194, 201, 202, 207, 207, 213, 213, 216, 235, 235, 301, 305, 305, 339, 339, 354, 374, 407, 407, 415, 415, 420, 430, 433, 433, 459, 459, 468, 476, 476, 490, 493, 493, 495, 582, 582, 584, 591, 595, 595, 601, 601, 605, 610, 610, 610, 644, 652, 652, 658, 660, 660, 993, 994, 994, 994, 997, 997, 1087, 1087, 1091, 1091, 1095, 1095, 1112, 1112, 1117, 1119, 1122, 1122, 1129, 1129, 1153, 1196, 1214, 1214, 1602, 1606, 1606, 3709, 3709, 3711, 3777, 3779, 3779]}, "dispersion_cm-1": {"(ζ, 0, 0)": {"ζ = 0": [-155, -132, -132, 0, 0, 0, 41, 42, 42, 53, 60, 63, 74, 93, 95, 95, 102, 102, 103, "…", 3710, 3714, 3776, 3778, 3782], "ζ = 1/4*": [-154, -132, -131, 23, 32, 41, 52, 54, 60, 61, 65, 68, 76, 90, 94, "…", 3711, 3714, 3777, 3778, 3781], "ζ = 1/2": [-152, -132, -130, 36, 38, 48, 57, 62, 66, 69, 71, 82, 86, 88, 91, "…", 3712, 3715, 3778, 3778, 3780]}, "(ζ, ζ, 0)": {"ζ = 0": [-155, -132, -132, 0, 0, 0, 41, 42, 42, 53, 60, 63, 74, 93, 95, 95, 102, 102, 103, "…", 3710, 3714, 3776, 3778, 3782], "ζ = 1/3*": [-152, -131, -131, 45, 45, 55, 60, 63, 63, 70, 70, 73, 91, 92, 92, 94, 102, 102, 106, 106, 118, 118, 118, "…", 1610, 3710, 3713, 3713, 3778, 3779, 3779], "ζ = 1/2": [-152, -132, -130, 36, 38, 48, 57, 62, 66, 69, 71, 82, 86, 88, 91, "…", 3712, 3715, 3778, 3778, 3780]}, "(0, 0, ζ)": {"ζ = 0": [-151, -132, -132, 0, 0, 0, 42, 42, 43, 53, 60, 60, 74, 93, 95, 95, 102, 102, 106, 108, 108, 112, 112, 119, "…", 1608, 3708, 3710, 3710, 3778, 3778, 3779], "ζ = 1/4*": [-149, -139, -125, 15, 15, 29, 39, 40, 42, 50, 59, 62, 77, 88, 93, "…", 3709, 3711, 3777, 3778, 3779], "ζ = 1/2": [-145, -145, -122, 26, 29, 29, 31, 43, 43, 55, 55, 60, 83, 83, 85, 97, 97, 107, 109, 109, 113, 115, 115, "…", 1606, 1606, 3709, 3709, 3711, 3777, 3779, 3779]}}, "density_of_states": {"bin_width_cm-1": 200, "percent_of_modes": [36, 12, 17, 8, 4, 12, 1, 0, 2, 0, 0, 0, 0, 0, 0, 0, 0, 0, 4], "percent_imaginary": 2.2}, "mean_frequency_cm-1": null, "zero_point_energy_meV_per_atom": null, "vibrational_entropy_J_per_K_mol_atoms": null, "isochoric_heat_capacity_J_per_K_mol_atoms": null}, "ground_state": {"method": "r²SCAN+U", "program": "our DFT code", "energy_above_hull_meV_per_atom": 14, "magnetic_order": "ferromagnetic", "kind_of_order_is_decided_in_this_method": false}, "notes_on_the_results": {"notes": ["There are imaginary modes at 4 of the 4 wavevectors that were calculated. The lowest calculated mode is 155i cm⁻¹ at Γ. It has 52% of its kinetic energy on O and 45% on H. H moves furthest. So the crystal would distort at 0 K, unless zero-point motion prevents it. Heat can make such a structure stable, which harmonic phonons can't show.", "The sums over the modes don't count as values, since they need every mode to be real. With every imaginary mode, which is 2.2% of all, taken as a real one of the same size, the sums over the zone give a mean frequency of 614 cm⁻¹, a zero-point energy of 114.2 meV per atom, and at 298 K an entropy of 19.7 and a heat capacity of 16.2 J/(K·mol of atoms). The lowest gap in the spectrum runs from 247 to 299 cm⁻¹.", "The forces are those of its calculated ferromagnetic order at 0 K.", "The remaining notes are on the crystal's structure and ground state.", "The magnetic order is undecided, since the lowest states are too close to rank with confidence.", "The ground state's band edges weren't searched for again with spin–orbit coupling, so its gap with that may be too wide."]}, "run_times": {"this_property": ["Our DFT code, r²SCAN+U single point, 210 runs (spin-polarised): from 2.2 min (45 atoms, 4×4×4 k-mesh) to 70 min (90 atoms, 32 k-points) on 16 vCPUs (Intel Xeon), summing to 116 h.", "Our DFT code, PBEsol+U single point, 3 runs (45 atoms, spin-polarised): from 29 s (36 k-points) to 81 s (81 k-points) on 16 vCPUs (Intel Xeon), summing to 3.2 min.", "Our DFT code, PBEsol+U search for the lowest filling of the orbitals (45 atoms, 9 k-points, spin-polarised, light settings): 3.9 min on 4 vCPUs (Intel Xeon).", "Our DFT code, PBEsol+U relaxation (45 atoms, 36 k-points, spin-polarised, 10 steps): 6.8 min on 16 vCPUs (Intel Xeon).", "Our DFT code, PBEsol+U single point with band energies, 2 runs (45 atoms, 81 k-points, spin-polarised): 1.7 min (bands at 16 k-points) and 1.9 min (bands at 25 k-points) on 16 vCPUs (Intel Xeon).", "Our DFT code, PBEsol+U DFPT permittivity and Born charges with their ground state (45 atoms, 36 k-points, spin-polarised): 36 min on 16 vCPUs (Intel Xeon).", "phonopy, phonon spectrum and thermal properties from given force constants (45 atoms): 19 s on 4 vCPUs (AMD EPYC).", "phonopy, phonon density of states from given force constants (45 atoms): 8 s on 4 vCPUs (AMD EPYC).", "phonopy, phonon dispersion from given force constants (45 atoms): 3 s on 4 vCPUs (AMD EPYC).", "Together these used 1863 vCPU-hours."]}}